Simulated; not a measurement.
{"formula": "LaHf2Ir2", "space_group": "I4/mmm", "property": "plasma frequency and Fermi velocity", "method": {"name": "r²SCAN", "program": "The DFT code and BoltzTraP2 26.3.1", "known_error": "In our tests on 28 metals, its plasma frequencies missed the measured ones by 13% in the median and were mostly too high, most of all in the magnets Fe and FeSn, at 1.7 and 2.6 times the measured."}, "notes": ["BoltzTraP2 interpolated the bands from 1183 irreducible k-points. The sums over the Fermi surface are at 300 K, without spin–orbit coupling. The plasma frequency is Drude's, unscreened. All electrons are taken to have one mean free path λ, which isn't calculated. Correlations that make electrons heavier are left out."], "values": {"plasma_frequency_eV": 3.67, "rms_fermi_velocity_1e5_m_per_s": 3.78, "resistivity_times_mean_free_path_1e-16_ohm_m2": 14.8, "lowest_plasma_frequency_eV": 3.12, "highest_plasma_frequency_eV": 3.92, "resistivity_times_mean_free_path_along_best_axis_1e-16_ohm_m2": 13.2, "resistivity_times_mean_free_path_along_worst_axis_1e-16_ohm_m2": 19.6}, "structure": {"cell": {"a": 4.508, "c": 11.029}, "sites": [["La", "2a", 0, 0, 0], ["Hf", "4d", 0, 0.5, 0.25], ["Ir", "4e", 0, 0, 0.3803]], "relaxed_in": "r²SCAN", "starting_structure": "a calculated one from the Open Quantum Materials Database"}, "ground_state": {"method": "r²SCAN", "program": "dft", "energy_above_hull_meV_per_atom": 0, "magnetic_order": "none"}, "notes_on_the_results": {"notes": ["The plasma frequency is 3.92 eV in the ab plane and 3.12 along c, with a root mean square of 3.67. On their own k-mesh, these sums have 0.81 states per eV and atom at the Fermi level.", "The resistivity times λ is 13.2 × 10⁻¹⁶ Ω m² in the ab plane and 19.6 along c, with a harmonic mean of 14.8."]}, "run_times": {"this_property": ["r²SCAN single point with band energies, 5 runs (5 atoms, 400 k-points): from 11 s (bands at 66 k-points) to 27 s (bands at 320 k-points) on 4 vCPUs (AMD EPYC), summing to 1.8 min.", "r²SCAN single point with band energies, 2 runs (5 atoms, 400 k-points): 9 s (bands at 399 k-points) and 13 s (bands at 1,183 k-points) on 16 vCPUs (AMD EPYC).", "BoltzTraP2, band interpolation and Boltzmann transport, 4 runs (5 atoms, 4 bands): from 3 s (66 irreducible k-points) to 10 s (1,183 irreducible k-points) on 4 vCPUs (AMD EPYC), summing to 20 s.", "Together these used 14 vCPU-minutes."]}}